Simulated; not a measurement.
{"formula": "NbOCl2", "space_group": "C2/m", "property": "band gap", "method": {"name": "HSE06, without phonons or spin–orbit coupling, but for the values that name the coupling", "program": "dft", "known_error": "We have no test on such crystals, and in our tests on other compounds of early transition metals HSE06 was usually wider than the measured gap, mostly an edge of absorption, by 0.4 to 1.0 eV."}, "notes": ["HSE06's band edges were sought on its k-mesh, at points where the ground state's bands lie at or near their edges, and where its own levels pointed to a narrower gap. So a place that symmetry doesn't fix is usually taken from those bands, and is only rough.", "Coordinates of k are in the reciprocal axes of the conventional cell."], "structure": {"cell": {"a": 12.937, "b": 3.83, "c": 6.707, "beta": 105.64}, "sites": [["Nb", "4i", -0.0001, 0, 0.2187], ["O", "4i", 0.4976, 0, 0.2285], ["Cl", "4i", 0.1353, 0, 0.5687], ["Cl", "4i", 0.1562, 0, 0.0828]], "relaxed_in": "r²SCAN+rVV10", "starting_structure": "a calculated one from the Open Quantum Materials Database"}, "values": {"band_gap_eV": 1.64, "gap_type": "indirect", "valence_top_at": "near k = (0.87, 0.38, 0.19)", "conduction_bottom_at": "zone-boundary point k = (1, 0, −0.5)", "least_direct_gap_eV": 1.74, "least_direct_gap_at": "zone-boundary point k = (1, 0, −0.5)", "band_gap_with_spin_orbit_eV": 1.64}, "ground_state": {"method": "r²SCAN+rVV10", "program": "dft", "energy_above_hull_meV_per_atom": 0, "band_gap_eV": 0.91, "magnetic_order": "none"}, "notes_on_the_results": {"notes": ["Spin–orbit coupling doesn't change the gap in r²SCAN on this structure, and so is taken not to change HSE06's."]}, "run_times": {"this_property": ["HSE06 single point with band energies (8 atoms, 108 k-points, bands at 6 k-points): 12 s on 16 vCPUs (AMD EPYC).", "r²SCAN single point, 2 runs (8 atoms): 6 s (72 k-points) and 9 s (240 k-points) on 4 vCPUs (AMD EPYC).", "r²SCAN single point with band energies (8 atoms, 144 k-points, bands at 239 k-points): 7 s on 16 vCPUs (AMD EPYC).", "r²SCAN single point with band energies, 2 runs (8 atoms, 144 k-points): 8 s (bands at 11 k-points) and 11 s (bands at 53 k-points) on 4 vCPUs (AMD EPYC).", "r²SCAN+SOC single point with band energies (8 atoms, 108 k-points, with a search for the band edges over many further k-points): 20 s on 16 vCPUs (Intel Xeon).", "Together these used 13 vCPU-minutes.", "Of these, the runs added for a study of the band edges with spin–orbit coupling (methods run: r²SCAN, r²SCAN+SOC) used 9.5 vCPU-minutes.", "A calculation may also rest on runs that weren't added for it."]}}